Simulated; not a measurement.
{"formula": "Al", "space_group": "Fm-3m", "property": "surface energy and work function", "of": {"face": "(1 0 0)", "termination": "Al, with Al at 2.00 Å beneath it as cut"}, "method": {"name": "r²SCAN on a slab", "program": "dft", "known_error": "In our r²SCAN tests, work functions were 0.2 eV too low on average and up to 0.7 (37 faces of 16 crystals), and five elements' mean surface energies within 21% of measurement; compounds' are untested."}, "notes": ["The surface stress is rough: in our test on one face of a metal, it went from 0.8 to 1.9 N/m with the mesh and the thickness.", "The cut breaks 50.2 Al–Al (2.82 Å) bonds per nm², for the two new faces together.", "The slab is bare and stoichiometric. A learned potential (PET-OMat) chose its cut and starting positions, from which r²SCAN relaxed it. A reconstruction may have been missed, and no other thickness was tried."], "caution": "Some of these results are doubtful; see the notes after them.", "structure": {"cell": {"a": 3.993}, "sites": [["Al", "4a", 0, 0, 0]], "relaxed_in": "r²SCAN", "starting_structure": "a measured one from the Crystallography Open Database", "slab": {"atoms": 8, "thickness_A": 16.0, "surface_cell": {"a": 2.82, "b": 2.82, "gamma": 90.0}}}, "values": {"surface_energy_J_per_m2": 1.09, "work_function_eV": 4.33, "tensile_surface_stress_averaged_over_directions_N_per_m": 0.8, "outer_atoms_move_out_from_slab_middle_A": {"Al": -0.07}}, "measured": ["The measured work function is 4.41 eV, on the (100) face, by photoelectric measurement in ultrahigh vacuum (quoted by Faleev et al., arXiv:0911.0088, 2009).", "The measured work function is 4.28 eV, on the (110) face, by photoelectric measurement in ultrahigh vacuum (quoted by Faleev et al., arXiv:0911.0088, 2009).", "The measured work function is 4.24 eV, on the (111) face, by photoelectric measurement in ultrahigh vacuum (quoted by Faleev et al., arXiv:0911.0088, 2009).", "A measured value depends on the face, and on how clean and flat the surface was.", "Measured on Al (Fm-3m): mean surface energy 0.98 J/m².", "Measured on Al (fcc, Fm-3m): mean surface energy 1.169 J/m² (polycrystal, ultrasonic measurement).", "Measured: work function 4.41 eV (fcc, (100) face).", "Measured: work function 4.2 eV (fcc, single crystal, (100) face)."], "ground_state": {"method": "r²SCAN", "program": "dft", "energy_above_hull_meV_per_atom": 0, "magnetic_order": "none"}, "notes_on_the_results": {"notes": ["The final run, on a finer mesh than the relaxation's, leaves forces of up to 0.18 eV/Å, so the moves are rough.", "The remaining notes are on the crystal's structure and ground state.", "Learned potentials relaxed some other structures of this formula and put them higher, and DFT didn't calculate them, so one may still be lower."]}, "run_times": {"this_property": ["The learned potential PET-OMat, first guess at the structure, which DFT may not use (1 atom): 10 s on 4 vCPUs (Intel Xeon).", "The learned potential PET-OMat, screening and relaxations of candidate slabs, 3 runs (at most 112 atoms): from 18 s (1 face) to 28 s (7 faces) on 16 vCPUs, summing to 67 s.", "r²SCAN relaxation in a fixed cell, 2 runs (169 k-points, cell with vacuum): 7 s (7 atoms, 3 steps) and 9 s (8 atoms, 4 steps) on 4 vCPUs (AMD EPYC).", "r²SCAN relaxation in a fixed cell, 2 runs (cell with vacuum): 12 s (11 atoms, 130 k-points, 3 steps) and 37 s (22 atoms, 65 k-points, 4 steps) on 16 vCPUs.", "r²SCAN single point, 6 runs: from 4 s (7 atoms, 400 k-points, cell with vacuum) to 14 s (11 atoms, 280 k-points, cell with vacuum) on 4 vCPUs (AMD EPYC), summing to 46 s.", "r²SCAN single point, 2 runs: 9 s (2 atoms, 6,440 k-points) and 14 s (22 atoms, 140 k-points, cell with vacuum) on 16 vCPUs.", "Together these used 42 vCPU-minutes.", "These runs were for 4 cuts of its faces together."]}}